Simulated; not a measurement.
{"formula": "BaBiO3", "space_group": "C2/m", "property": "band gap", "method": {"name": "HSE06, without phonons or spin–orbit coupling, but for the values that name the coupling", "program": "dft"}, "notes": ["HSE06's band edges were sought on its k-mesh, at points where the ground state's bands lie at or near their edges, and where its own levels pointed to a narrower gap. So a place that symmetry doesn't fix is usually taken from those bands, and is only rough.", "The change that spin–orbit coupling makes to the gap is from HSE06 made self-consistent with it.", "In our tests on 16 gaps under 4 eV, HSE06 with the coupling was 0.2 eV narrower than measured on average, and it can be 1 eV narrower in an ionic crystal.", "Coordinates of k are in the reciprocal axes of the conventional cell."], "structure": {"cell": {"a": 10.641, "b": 6.15, "c": 6.207, "beta": 125.33}, "sites": [["Ba", "4i", 0.2489, 0, 0.7425], ["Bi", "2a", 0, 0, 0], ["Bi", "2d", 0, 0.5, 0.5], ["O", "4i", 0.2606, 0, 0.1886], ["O", "8j", 0.0396, 0.2577, 0.3011]], "relaxed_in": "r²SCAN", "starting_structure": "a calculated one from the Open Quantum Materials Database"}, "values": {"band_gap_eV": 0.68, "gap_type": "indirect", "valence_top_at": "near k = (0, 0.49, 0.5)", "conduction_bottom_at": "zone-boundary point k = (0, 0, 0.5)", "least_direct_gap_eV": 1.77, "least_direct_gap_at": "near k = (0, 0.16, 0.5)", "band_gap_with_spin_orbit_eV": 0.59, "least_direct_gap_with_spin_orbit_eV": 1.7}, "ground_state": {"method": "r²SCAN", "program": "dft", "energy_above_hull_meV_per_atom": 0, "band_gap_eV": 0.29, "band_gap_with_spin_orbit_eV": 0.22, "magnetic_order": "none"}, "notes_on_the_results": {"notes": ["The remaining notes are on the crystal's structure and ground state.", "The crystal's relaxation began in space group P-1 with 10 atoms in the primitive cell, and ended within 0.03 Å of the higher symmetry of space group C2/m."], "on_the_method": {"known_error": "In our tests on 27 semiconductors to which it gave under 1 eV, HSE06 missed the measured gap by 0.2 eV on average."}}, "run_times": {"this_property": ["HSE06 single point with band energies, 2 runs (10 atoms): 17 s (3×3×3 k-mesh, bands at 3 k-points) and 34 s (108 k-points, bands at 8 k-points) on 16 vCPUs (AMD EPYC).", "HSE06+SOC single point with band energies (10 atoms, 3×3×3 k-mesh, bands at 3 k-points): 76 s on 16 vCPUs (AMD EPYC).", "Together these used 34 vCPU-minutes."]}}